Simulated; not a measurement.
{"formula": "KEu(SO4)2·H2O", "space_group": "P2_1/c", "property": "refractive index and optical absorption", "method": {"name": "r²SCAN by independent particles, moved to HSE06's gap, without excitons, local fields, phonons or spin–orbit coupling", "program": "dft", "known_error": "We have no test on magnets, and in our tests on 54 other crystals with direct gaps over 1.2 eV, it missed the refractive index measured below the gap by 3% on average."}, "notes": ["Spin–orbit coupling, which is left out, splits a partly filled f shell, and may change the gap and this spectrum markedly.", "The onsets share the error of HSE06's gap. We have no test on trivalent europium, whose empty 4f level may set the gap, and in our tests on three chalcogenides of divalent europium, whose gaps start from 4f levels, HSE06 was 1 to 1.5 eV narrower than the measured gap.", "Coordinates of k are in the reciprocal axes of the conventional cell.", "The remaining notes are on the crystal's structure and ground state.", "r²SCAN puts Eu's filled 4f levels too high, which narrows the gap of a compound of divalent Eu or closes it, and its volume can be 5% too small. It also binds trivalent Eu too weakly, by about 0.6 eV for each Eu atom beyond its usual error, in our test against measurement.", "Beside the open 4f shell of trivalent Ce, Eu or Yb, the gap in r²SCAN usually opens at the 4f levels, and was 4 to 8 times too narrow in our tests on five oxides.", "r²SCAN can choose the wrong magnetic order, or give one to a crystal that really has none."], "caution": "Some of these results are doubtful; see the notes after them.", "values": {"refractive_index_at_long_wavelengths": 1.64, "electronic_permittivity": 2.68, "refractive_index_at_589_nm": 1.69, "refractive_index_at_589_nm_by_polarisation": {"along b": 1.66, "at 48° from c": 1.67, "at 19° from a": 1.74}, "birefringence_at_long_wavelengths": 0.055, "birefringence_at_589_nm": 0.074, "abbe_number": 9.6, "onset_of_direct_absorption_at_1_per_μm_eV": 2.94, "onset_above_band_gap_eV": 0.01, "onset_of_direct_absorption_at_10_per_μm_eV": 3.03, "direct_absorption_at_589_nm_per_μm": 0, "efficiency_of_an_ideal_solar_cell_0.5_μm_thick_by_direct_absorption_percent": 5.3}, "structure": {"cell": {"a": 10.355, "b": 8.081, "c": 10.47, "beta": 119.33}, "sites": [["K", "4e", 0.2035, 0.1617, 0.185], ["Eu", "4e", 0.253, 0.6333, 0.0431], ["H", "4e", 0.3221, 0.5159, 0.4823], ["H", "4e", 0.4371, 0.5517, 0.6415], ["S", "4e", 0.0457, 0.6515, 0.1774], ["S", "4e", 0.5002, 0.7117, 0.9073], ["O", "4e", 0.0639, 0.7812, 0.0869], ["O", "4e", 0.0835, 0.715, 0.3232], ["O", "4e", 0.1101, 0.0939, 0.3937], ["O", "4e", 0.1449, 0.5134, 0.1868], ["O", "4e", 0.3348, 0.5761, 0.5681], ["O", "4e", 0.3753, 0.6152, 0.9024], ["O", "4e", 0.4099, 0.102, 0.6324], ["O", "4e", 0.4097, 0.2119, 0.9498], ["O", "4e", 0.4365, 0.6595, 0.2914]], "relaxed_in": "r²SCAN", "starting_structure": "a calculated one from the Materials Project"}, "ground_state": {"method": "r²SCAN", "program": "dft", "energy_above_hull_meV_per_atom": 0, "magnetic_order": "ferromagnetic", "kind_of_order_is_decided_in_this_method": false}, "notes_on_the_results": {"notes": ["Every transition is moved up by 2.43 eV, which makes the least direct gap 2.93 eV, as in HSE06. That is also its band gap.", "The transition across r²SCAN's least direct gap, at the zone-boundary point k = (0.5, 0, 0), is forbidden or nearly so: its Kane energy 2|p|²/m is under 0.01 eV. No transition at that point up to 3.0 eV higher has a mean Kane energy of 1 eV.", "The polarisations' onsets lie close together: their spread, from where one reaches 1 per μm to where all do, is 0.04 eV.", "Up to 10 eV, the mean ε₂, smoothed by 0.1 eV, has a peak of 1.6 at 3.2 eV.", "Sunlight (AM1.5G) offers 2.3 mA/cm² above the band gap of 2.93 eV, of which a film 500 nm thick on a mirror, with no reflection at its front, absorbs 2.2. With only the radiative loss of a perfect absorber with that gap, a film's efficiency would be 5.3%. That is as uncertain as the absorption near the edge.", "The shift exceeds the gap that it corrects, so the strength of the absorption near the edge is uncertain. Where that absorption is strong, the index is uncertain too, even at long wavelengths. In a magnet one shift for all transitions is crude, and those within an ion's own shell, which colour many such crystals, are missing. r²SCAN misplaces the f levels of Eu, so the transitions from or to them are unreliable.", "The remaining notes are on the crystal's structure and ground state.", "Its Eu has a moment of about 6 μB, which marks it as trivalent, or nearly so. The real trivalent ion has no moment in its ground state, since its orbital moment, which is left out here, cancels its spin. r²SCAN also puts its one empty majority-spin 4f level at or just above the Fermi level, which closes any real gap or makes it far too narrow.", "The magnetic order is undecided, since the lowest states are too close to rank with confidence."]}, "run_times": {"this_property": ["HSE06 single point with band energies (60 atoms, 12 k-points, bands at 4 k-points, spin-polarised): 2.3 min on 32 vCPUs (AMD EPYC).", "r²SCAN single point with independent-particle optics (60 atoms, 60 k-points, 30-point k-mesh for the optics, 416 bands, k·p interpolation between the k-points, spin-polarised): 2.8 min on 16 vCPUs (AMD EPYC).", "r²SCAN single point with independent-particle optics (60 atoms, 60 k-points, 1 k-point for the optics, 123 empty bands, spin-polarised): 5.1 min on 16 vCPUs (AMD EPYC).", "Together these used 3.4 vCPU-hours."]}}